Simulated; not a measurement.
{"formula": "ScRu6Ga5", "space_group": "Cmmm", "property": "plasma frequency and Fermi velocity", "method": {"name": "r²SCAN", "program": "The DFT code and BoltzTraP2 26.3.1", "known_error": "In our tests on 28 metals, its plasma frequencies missed the measured ones by 13% in the median and were mostly too high, most of all in the magnets Fe and FeSn, at 1.7 and 2.6 times the measured."}, "notes": ["BoltzTraP2 interpolated the bands from 3860 irreducible k-points. The sums over the Fermi surface are at 300 K, without spin–orbit coupling. The plasma frequency is Drude's, unscreened. All electrons are taken to have one mean free path λ, which isn't calculated. Correlations that make electrons heavier are left out.", "These are the figures of the magnetic order that is given, and can change much with that order."], "caution": "The crystal's structure or ground state is in some doubt; see the notes after the results.", "values": {"plasma_frequency_eV": 4.78, "rms_fermi_velocity_1e5_m_per_s": 3.94, "resistivity_times_mean_free_path_1e-16_ohm_m2": 9.61, "lowest_plasma_frequency_eV": 4.41, "highest_plasma_frequency_eV": 4.97, "resistivity_times_mean_free_path_along_best_axis_1e-16_ohm_m2": 8.79, "resistivity_times_mean_free_path_along_worst_axis_1e-16_ohm_m2": 11.2, "spin_polarisation_of_current_percent": 5}, "structure": {"cell": {"a": 4.296, "b": 12.847, "c": 6.06}, "sites": [["Sc", "2a", 0, 0, 0], ["Ru", "4l", 0, 0.5, 0.2662], ["Ru", "8n", 0, 0.1739, 0.2528], ["Ga", "2d", 0, 0, 0.5], ["Ga", "4i", 0, 0.3402, 0], ["Ga", "4j", 0, 0.3345, 0.5]], "relaxed_in": "r²SCAN", "starting_structure": "a calculated one from the Alexandria database"}, "ground_state": {"method": "r²SCAN", "program": "dft", "energy_above_hull_meV_per_atom": 8, "magnetic_order": "ferromagnetic", "kind_of_order_is_decided_in_this_method": false}, "notes_on_the_results": {"notes": ["The plasma frequency is 4.97 eV along a, 4.95 along c and 4.41 along b, with a root mean square of 4.78.", "The resistivity times λ is 8.79 × 10⁻¹⁶ Ω m² along c, 9.17 along a and 11.2 along b, with a harmonic mean of 9.61.", "The mean plasma frequency is 3.47 eV for the majority spin and 3.29 eV for the minority spin, which add in squares. In these sums the two spins have 0.30 and 0.49 states per eV and atom, with root-mean-square velocities of 4.64 and 3.45 × 10⁵ m/s. With one relaxation time, the current's spin polarisation is 5%, in favour of the majority spin.", "The remaining notes are on the crystal's structure and ground state.", "The crystal lies 8 meV per atom above another structure of this formula, one built by analogy with a form of VRu₆Ga₅, in space group Immm.", "The magnetic order is undecided, since the lowest states are too close to rank with confidence. DFT often gives a metal weak moments that the real one lacks, so this one's may not be real."]}, "run_times": {"this_property": ["r²SCAN single point with band energies, 16 runs (12 atoms, 540 k-points, spin-polarised): from 28 s (bands at 88 k-points) to 57 s (bands at 320 k-points) on 16 vCPUs (AMD EPYC), summing to 12 min.", "BoltzTraP2, band interpolation and Boltzmann transport, 4 runs (12 atoms, 20 bands): from 7 s (88 irreducible k-points) to 19 s (1,368 irreducible k-points) on 4 vCPUs (AMD EPYC), summing to 52 s.", "BoltzTraP2, band interpolation and Boltzmann transport (12 atoms, 20 bands, 3,860 irreducible k-points): 2.1 min on 32 vCPUs (AMD EPYC).", "Together these used 4.3 vCPU-hours."]}}